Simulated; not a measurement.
{"material": "amorphous Si₆₁Ca₃₉ oxynitride with 9% N", "family": "silicate glasses and oxynitrides", "design": {"base": "Si", "second": "Ca", "second_percent": 39, "third": null, "third_percent": 0, "fourth": null, "fourth_percent": 0, "nitrogen": 9}, "nominal_atomic_percent": {"Ca": 15.35, "N": 5.46, "O": 55.18, "Si": 24.01}, "method": "One cell of this glass, which learned potentials quenched from the melt and DFT then relaxed. One cell's values scatter about the glass's. Springs kept the hot anions from pairing. So fast a quench leaves more disorder than a real glass has, and the composition may really crystallise or unmix. VASP then calculated the cells in r²SCAN+rVV10 at one k-point, without spin. A cell counts as relaxed if no force is over 0.15 eV/Å. A learned potential proposes how the ions follow a strain or a field, and directions in which it slides are pinned. That can leave one cell's modulus a fifth too high. The moduli are Voigt's averages, an upper bound. Neighbours are counted within 1.32 times the cation's usual distance to its three nearest anions, and their means are over the cations. The mean bond length averages each kind of bond's median. The formation energy is from the elements' crystals and molecules, whose runs had their own cutoff and k-meshes, with no correction. The electrons' responses are plain r²SCAN's. The spectrum is of independent electrons on a finer mesh, with the empty bands raised by HSE06's shift. Tauc's line is fitted where α is 30,000 to 200,000 per cm, and no gap is given where it ends well below the cells' lowest transitions. The index is at 633 nm, from ε∞ in a finite field, with that spectrum's dispersion.", "check_against_measurements": {"summary": "Against measurements on dense films and bulk glasses of oxides and oxynitrides, this method's mean error, and its root-mean-square error in a change, were: density 1% low and 5% (45 cases); Young's modulus 18% low and 21% (29 cases); index 1% high and 3% (34 cases); dielectric constant κ 3% low and 37% (76 cases); Tauc gap 13% low and 23% (31 cases, and 1 with no value). Over amorphous materials of all sorts, they were 1% high and 2% for 50 bond lengths, and 1% high and 13% for 53 coordination numbers. No formation energy or thermal conductivity was compared.", "properties": {"density": {"bar": "met", "least_change_taken_as_resolved": "12%"}, "Young's modulus": {"bar": "missed, with an error in a change of 21% (23% among films), against a bar of 11% and 64% for predicting no change", "least_change_taken_as_resolved": "26%"}, "refractive index": {"bar": "missed, with an error in a change of 4.1% among films, against a bar of 3.5% and 19% for predicting no change", "least_change_taken_as_resolved": "7%"}, "dielectric constant κ": {"bar": "missed, with an error in a change of 37% (45% among films), against a bar of 15% and 90% for predicting no change", "least_change_taken_as_resolved": "57%"}, "Tauc gap": {"bar": "missed, with an error in a change of 23%, against a bar of 9% and 39% for predicting no change", "least_change_taken_as_resolved": "26%"}, "mean bond length": {"bar": "missed, with an error in a change of 2.7% among films, against a bar of 2% and 22% for predicting no change", "least_change_taken_as_resolved": "4%"}, "mean coordination number": {"bar": "missed, with an error in a change of 13% (15% among films), against a bar of 10% and 69% for predicting no change", "least_change_taken_as_resolved": "17%"}}}, "atoms_in_the_cell": {"Ca": 16, "N": 6, "O": 57, "Si": 25}, "density_g_per_cm3": 2.712, "youngs_modulus_gpa": 84.405, "mean_coordination": 4.805, "mean_bond_length_angstrom": 2.029, "formation_energy_ev_per_atom": -2.978, "static_dielectric_constant": 7.362, "refractive_index": 1.639, "tauc_gap_ev": 6.068, "bulk_modulus_gpa": 58.423, "shear_modulus_gpa": 33.515, "electronic_dielectric_constant": 2.641, "hse06_gap_between_levels_at_gamma_ev": 5.015, "failures": [], "structure_from_the_learned_potential": {"cubic_cell_side_angstrom": 11.304, "positions_angstrom": {"Ca": [[7.456, 6.118, 9.757], [8.359, 4.584, 1.679], [2.706, 4.611, 3.679], [6.297, 5.019, 5.681], [9.733, 3.624, 4.964], [10.795, 5.328, 8.755], [7.393, 0.335, 9.449], [7.345, 0.861, 5.994], [3.044, 3.798, 8.615], [1.85, 8.7, 0.471], [4.506, 10.613, 1.248], [4.892, 7.039, 1.801], [9.987, 10.969, 0.715], [10.798, 7.968, 5.74], [10.763, 1.779, 8.101], [1.393, 11.124, 5.902]], "N": [[10.657, 10.298, 4.408], [8.623, 8.776, 6.732], [2.6, 1.949, 5.084], [6.667, 8.809, 2.065], [3.807, 1.306, 2.586], [3.604, 10.61, 6.794]], "O": [[1.312, 2.42, 2.883], [10.957, 9.707, 7.695], [11.07, 9.311, 10.347], [5.485, 7.019, 9.546], [10.488, 0.986, 2.458], [10.177, 3.631, 2.653], [3.458, 7.221, 11.295], [8.99, 0.205, 7.592], [9.605, 7.098, 9.644], [0.049, 1.649, 5.877], [7.518, 2.926, 0.267], [9.385, 1.46, 10.352], [5.76, 8.712, 6.56], [0.858, 4.118, 5.037], [1.024, 4.248, 9.953], [1.408, 8.668, 4.068], [8.829, 7.229, 2.755], [4.239, 4.845, 10.453], [4.229, 4.073, 5.552], [2.978, 6.271, 8.802], [2.479, 3.805, 0.831], [9.759, 6.197, 5.031], [3.894, 0.442, 9.246], [0.163, 2.524, 0.596], [5.362, 1.747, 4.848], [4.869, 2.696, 0.212], [2.166, 2.011, 10.267], [1.46, 3.003, 7.445], [7.677, 2.756, 8.947], [8.788, 9.66, 9.342], [7.407, 5.167, 7.752], [7.503, 3.099, 6.249], [6.35, 2.253, 2.37], [1.182, 11.249, 9.075], [7.249, 9.837, 4.715], [8.557, 10.732, 2.659], [3.318, 8.909, 2.176], [7.241, 7.206, 4.997], [4.59, 4.818, 1.903], [5.916, 11.151, 3.085], [8.903, 1.309, 4.531], [1.852, 8.666, 8.974], [9.704, 3.703, 7.539], [4.008, 9.059, 4.65], [7.331, 6.504, 0.762], [0.279, 9.69, 1.789], [2.578, 10.766, 11.276], [0.769, 6.872, 7.399], [1.727, 11.164, 3.574], [6.055, 0.178, 7.763], [3.202, 7.935, 6.803], [9.246, 4.346, 10.424], [6.331, 0.526, 0.199], [3.253, 6.731, 3.58], [4.258, 2.01, 7.248], [7.757, 5.004, 3.828], [8.95, 8.671, 0.458]], "Si": [[7.9, 7.817, 1.505], [6.239, 2.019, 0.748], [9.656, 0.184, 3.727], [2.504, 0.44, 10.042], [4.087, 4.067, 0.611], [2.991, 8.302, 3.641], [4.474, 0.384, 7.712], [7.23, 8.632, 5.843], [0.636, 9.711, 8.995], [11.144, 2.47, 2.2], [8.071, 3.714, 7.619], [7.113, 10.047, 3.092], [2.177, 7.388, 7.916], [1.379, 3.211, 11.087], [4.118, 2.479, 5.684], [5.307, 1.353, 3.254], [1.208, 2.801, 5.862], [9.56, 8.529, 10.258], [8.459, 6.421, 4.155], [8.618, 2.889, 10.327], [9.23, 9.93, 7.706], [4.105, 6.472, 10.041], [4.196, 9.141, 6.266], [0.591, 9.947, 3.329], [2.411, 1.342, 3.45]]}}, "structure_relaxed_by_dft": {"cubic_cell_side_angstrom": 11.273, "positions_angstrom": {"Ca": [[7.421, 6.12, 9.715], [8.334, 4.575, 1.665], [2.681, 4.594, 3.697], [6.27, 5.005, 5.655], [9.675, 3.605, 4.94], [10.765, 5.307, 8.702], [7.366, 0.324, 9.426], [7.326, 0.851, 5.969], [3.05, 3.797, 8.583], [1.825, 8.66, 0.477], [4.489, 10.582, 1.248], [4.875, 7.019, 1.799], [9.954, 10.939, 0.704], [10.776, 7.938, 5.72], [10.728, 1.768, 8.085], [1.366, 11.089, 5.892]], "N": [[10.627, 10.278, 4.41], [8.606, 8.725, 6.721], [2.587, 1.96, 5.074], [6.642, 8.785, 2.058], [3.802, 1.32, 2.574], [3.583, 10.588, 6.765]], "O": [[1.306, 2.425, 2.873], [10.932, 9.682, 7.672], [11.051, 9.276, 10.32], [5.471, 7.056, 9.529], [10.463, 0.98, 2.441], [10.14, 3.628, 2.642], [3.429, 7.193, 0.001], [8.965, 0.208, 7.558], [9.578, 7.07, 9.604], [0.038, 1.64, 5.863], [7.528, 2.899, 0.277], [9.38, 1.445, 10.3], [5.743, 8.68, 6.554], [0.825, 4.112, 5.021], [1.041, 4.275, 9.921], [1.412, 8.656, 4.088], [8.809, 7.205, 2.742], [4.256, 4.846, 10.425], [4.202, 4.073, 5.582], [2.993, 6.247, 8.761], [2.486, 3.806, 0.831], [9.73, 6.17, 5.025], [3.899, 0.409, 9.245], [0.162, 2.534, 0.582], [5.339, 1.746, 4.853], [4.88, 2.69, 0.201], [2.171, 2.021, 10.229], [1.447, 3.009, 7.43], [7.64, 2.733, 8.925], [8.775, 9.64, 9.316], [7.352, 5.146, 7.73], [7.454, 3.086, 6.222], [6.348, 2.253, 2.379], [1.187, 11.225, 9.052], [7.241, 9.811, 4.709], [8.537, 10.701, 2.645], [3.296, 8.885, 2.167], [7.21, 7.181, 4.973], [4.608, 4.8, 1.912], [5.898, 11.124, 3.086], [8.873, 1.323, 4.507], [1.868, 8.64, 8.937], [9.658, 3.682, 7.512], [4.031, 9.035, 4.62], [7.305, 6.479, 0.751], [0.27, 9.652, 1.792], [2.545, 10.746, 11.272], [0.766, 6.846, 7.369], [1.721, 11.143, 3.567], [6.046, 0.173, 7.73], [3.187, 7.903, 6.75], [9.229, 4.338, 10.376], [6.33, 0.507, 0.217], [3.24, 6.706, 3.577], [4.232, 2.001, 7.257], [7.735, 4.976, 3.813], [8.929, 8.642, 0.458]], "Si": [[7.874, 7.795, 1.497], [6.241, 2.007, 0.756], [9.63, 0.188, 3.714], [2.5, 0.445, 10.026], [4.097, 4.06, 0.611], [2.987, 8.281, 3.639], [4.461, 0.373, 7.701], [7.209, 8.601, 5.834], [0.648, 9.683, 8.969], [11.111, 2.469, 2.184], [8.025, 3.693, 7.597], [7.092, 10.018, 3.085], [2.181, 7.36, 7.879], [1.384, 3.224, 11.049], [4.099, 2.474, 5.692], [5.295, 1.357, 3.257], [1.189, 2.799, 5.848], [9.54, 8.499, 10.228], [8.433, 6.399, 4.141], [8.607, 2.875, 10.29], [9.209, 9.901, 7.677], [4.098, 6.471, 10.014], [4.185, 9.12, 6.242], [0.589, 9.925, 3.331], [2.407, 1.35, 3.439]]}}, "run_times": ["melt and quench on the learned potential PET-MAD-S 1.6 (with VASP's single points, to correct its pressure), 6 runs (97 to 104 atoms): 4,112 to 6,992 s each on 4 vCPUs (AMD EPYC, Intel Xeon).", "r²SCAN+rVV10 relaxation in VASP, 6 runs (97 to 104 atoms): 354 to 1,529 s each on 16 vCPUs (AMD EPYC, Intel Xeon).", "r²SCAN response to a field in VASP, 4 runs (97 to 104 atoms): 1,422 to 2,436 s each on 16 vCPUs (AMD EPYC).", "r²SCAN+rVV10 force constants in VASP, 4 runs (97 to 104 atoms): 440 to 926 s each on 16 vCPUs (Intel Xeon).", "r²SCAN+rVV10 elastic constants in VASP, 6 runs (97 to 104 atoms): 737 to 1,112 s each on 16 vCPUs (AMD EPYC, Intel Xeon).", "HSE06 levels in VASP, 4 runs (97 to 104 atoms): 175 to 219 s each on 16 vCPUs (AMD EPYC, Intel Xeon).", "r²SCAN optical spectrum in VASP, 4 runs (97 to 104 atoms): 517 to 939 s each on 16 vCPUs (AMD EPYC).", "r²SCAN response to a field in VASP (again, by damped steps, as the Born charges had missed their sum rule) (99 atoms): 2,783 s on 16 vCPUs (AMD EPYC)."]}